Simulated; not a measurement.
{"formula": "Ga2SiSe", "space_group": "I-42d", "property": "point defect", "of": {"defect": "Se vacancy"}, "method": {"name": "r²SCAN supercell at one k-point, searched from several starting structures in PBEsol, corrected for its size, and set against HSE06's band edges", "program": "VASP 6.6.1, with our DFT code for the band edges and the permittivity, and pydefect 0.10.1 for the correction", "known_error": "Seven anion vacancies' levels were 0.6 eV from measured ones on average; formation energies were 0.5 eV off for Schottky and Frenkel pairs, nearly all in halides, and a like calculation of neutral oxygen vacancies was 0.8 eV off."}, "notes": ["Charges from +2 to −2 were calculated, in a supercell of 48 atoms whose images lie 10.7 Å apart. There, at one mean-value k-point, away from Γ, VASP relaxed 13 defect structures with PBEsol, and then, with r²SCAN, the best at each charge that the defect held. A relaxation stops, often at its first step in the second functional, once it is predicted to gain under 4 meV more in the first or 8 meV in the second, and that gain is counted. One that runs out of steps may have up to 50 meV left. The size correction (after Kumagai and Oba) uses a static permittivity of 14.1 to 14.6 by axis.", "The remaining notes are on the crystal's structure and ground state.", "The gap in r²SCAN is typically 20 to 30% too narrow, by our tests."], "caution": "Some of these results are doubtful; see the notes after them.", "structure": {"cell": {"a": 5.679, "c": 11.481}, "sites": [["Ga", "8d", 0.2233, 0.25, 0.125], ["Si", "4a", 0, 0, 0], ["Se", "4b", 0, 0, 0.5]], "relaxed_in": "r²SCAN", "starting_structure": "a calculated one from the Alexandria database"}, "values": {"host_band_gap_eV": 1.75, "stable_charges": [2, 0, -2], "further_charges_may_be_stable": true, "transition_levels": [{"charges": "+2/0", "above_valence_band_eV": 0.53, "below_conduction_band_eV": 1.22}, {"charges": "0/-2", "above_valence_band_eV": 1.17, "below_conduction_band_eV": 0.59}], "formation_energy_with_fermi_level_at_valence_band_top_eV": {"+2": 1.12, "+1": 1.77, "0": 2.19, "-1": 3.38, "-2": 4.52}, "formation_energy_with_fermi_level_in_mid_gap_eV": 2.19, "growth_for_these_energies": {"favours_the_defect": "most", "chemical_potentials_from_elements_at_0_K_eV": {"Se": -1.39}, "in_equilibrium_with": ["the phases into which the crystal would decompose, in its place", "elemental Ga", "solid GaSe from the Materials Project"]}, "capture_of_a_carrier": {"charge_before": 2, "captures": "electron", "zero_phonon_line_eV": 1.11, "relaxation_energy_eV": 0.21, "mean_phonon_energy_meV": 13, "huang_rhys_factor": 16.2, "classical_barrier_to_nonradiative_capture_eV": 0.96, "emission_peak_if_radiative_eV": 0.9, "emission_width_at_300_K_eV": 0.25}}, "ground_state": {"method": "r²SCAN", "program": "our DFT code", "energy_above_hull_meV_per_atom": 37, "magnetic_order": "none"}, "notes_on_the_results": {"notes": ["Aligned by the mean electrostatic potential, HSE06's valence-band top lies 0.19 eV below r²SCAN's, and its conduction-band bottom 0.19 eV above r²SCAN's, whose gap is 1.38 eV with the supercell's settings. Unless it is said below, a deep level stays put while those edges move, so its depth changes by that edge's shift.", "The level (+2/0) takes more than one electron at once (negative U), and there the charge +1 lies 0.11 eV higher. The level (0/−2) takes more than one electron at once, but there the charge −1 lies 0.03 eV higher, so near that a negative U isn't shown.", "At a charge of +2, its 4 nearest Ga (at first 2.56 Å away) move about 0.4 Å outwards. At a charge of 0, its 4 nearest Ga (at first 2.56 Å away) move by up to 0.3 Å outwards and 0.6 Å inwards. At a charge of −2, its 4 nearest Ga (at first 2.56 Å away) move about 0.55 Å inwards.", "These energies put the crystal 37 meV per atom above its competing phases of other formulas, so it is taken as level with them, which narrows the chemical potentials' range or fixes them.", "At a charge of +2 the defect can capture an electron from the conduction-band bottom, which frees 1.11 eV. The atoms then move, by 4.1 amu^½ Å in mass-weighted distance, and give 0.21 eV to phonons, so the emission peaks at 0.90 eV. Of that relaxation, 0.03 eV is the correction for the cell's size, mostly for the ions' polarisation beyond it. The motion and its forces are only those within the cell. By the forces that set off that motion, the phonons' mean energy is 13 meV, and so the Huang–Rhys factor is 16. That makes the band 0.12 eV wide at half its height in the cold, and 0.25 eV at 300 K. The two states' parabolas cross 0.96 eV up, which is the classical barrier to capture without light. Any error in HSE06's gap passes into these energies. This capture is at the level (+2/+1), 0.64 eV above the valence-band top and 1.11 eV below the conduction-band bottom. That isn't among the levels above, since the state at a charge of +1 misses being stable by 0.11 eV where it comes nearest. In that state, with one unpaired electron and 58% of the atoms' spin on four Ga, its 4 nearest Ga (at first 2.56 Å away) move about 0.15 Å outwards. Stiff modes rule the phonons' mean energy, so the Huang–Rhys factor is a lower bound. In our tests in GaN, this method's emission peaks were 0.15 to 0.9 eV too low.", "With the Fermi level at the conduction-band bottom, Si on Se's site and a distant vacancy of Si together cost 2.0 eV less, so there this vacancy may turn into such a pair."]}, "run_times": {"this_property": ["Our DFT code, r²SCAN single point (8 atoms, 75 k-points): 6 s on 4 vCPUs (AMD EPYC).", "Our DFT code, HSE06 single point with band energies (8 atoms, 75 k-points, bands at 2 k-points): 37 s on 16 vCPUs (AMD EPYC).", "Our DFT code, r²SCAN single point with band energies (8 atoms, 5×5×5 k-mesh, bands at 4 k-points): 9 s on 4 vCPUs (AMD EPYC).", "Our DFT code, r²SCAN DFPT Γ-point phonons, permittivity and Born charges with their ground state (8 atoms, 147 k-points, further k-points of its own for the field's response): 42 s on 16 vCPUs (AMD EPYC).", "pydefect, finite-size charge corrections, 16 runs: 2 to 3 s each on 4 vCPUs, summing to 39 s.", "Its runs, timed or not, include those on the perfect crystal, and any on an element, but not those behind its hull of competing phases."]}}